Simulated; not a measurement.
{"formula": "Sr2NiPd3Sb4", "space_group": "P-4m2", "property": "optical response and colour of a metal", "method": {"name": "r²SCAN", "program": "dft", "known_error": "In our tests on 21 metals, its reflectance near 633 nm missed the measured one by 4 percentage points in the median, but by 19 to 28 in copper, TiN and AuAl₂, and in an earlier test by 38 in VN."}, "notes": ["The spectrum is that of independent particles, without local fields or spin–orbit coupling. The free electrons' damping isn't calculated, but taken as 0.1 eV. The transitions between bands are smeared by 0.1 eV, and their lifetimes, which would smooth peaks and dips, are left out.", "A reflectance is a flat surface's at normal incidence, and the colour is that of its mirror reflection in daylight. They and ε are means over polarisations. The film is free-standing and has that mean ε, and the sunlight is AM1.5G. The sphere is far smaller than the wavelength, and a value for a range is a mean over photon energy.", "The lowest plasmon is taken as the first energy at which ε₁ rises through zero with an ε₂ under 2, or under 5 if that zero is sharp. The strongest peak of energy loss can lie far higher. Over 8 eV ε₁ often grazes zero, so the plasmon can be many eV wide, and another zero could have counted. Its energy hasn't been tested against measurement."], "values": {"unscreened_plasma_energy_of_free_electrons_eV": 3.91, "least_unscreened_plasma_energy_over_polarisations_eV": 2.14, "polarisation_of_plasmon_and_onset": "across c", "lowest_plasmon_eV": 13.41, "interband_onset_eV": null, "reflectance_percent": {"450 nm": 33, "550 nm": 41, "633 nm": 54, "650 nm": 56}, "permittivity_at_633_nm": {"ε1": -4.4, "ε2": 7.6}, "interband_ε2": {"0.5 eV": 90, "0.75 eV": 36, "1 eV": 32, "1.25 eV": 16, "1.5 eV": 11, "2 eV": 7.1, "3 eV": 6.6, "5 eV": 8.4}, "plasmonic_quality_−ε1/ε2_at_633_nm": 0.58, "colour_CIELAB": {"L*": 71, "a*": 8, "b*": 12, "C*": 14}, "sunlight_absorbed_by_an_opaque_piece_percent": 41, "daylight_through_a_10_nm_film_percent": 51, "width_of_hyperbolic_range_eV": 0.0, "absorption_of_a_small_sphere_in_water_um2_per_um3": {"400 to 700 nm": 28, "700 to 1350 nm": 7.2}, "mean_interband_ε2_from_800_to_2500_nm": 31}, "structure": {"cell": {"a": 4.618, "c": 10.748}, "sites": [["Sr", "2g", 0, 0.5, 0.2389], ["Ni", "1a", 0, 0, 0], ["Pd", "1b", 0.5, 0.5, 0], ["Pd", "2g", 0, 0.5, 0.6328], ["Sb", "1c", 0.5, 0.5, 0.5], ["Sb", "1d", 0, 0, 0.5], ["Sb", "2g", 0, 0.5, 0.8804]], "relaxed_in": "r²SCAN", "starting_structure": "a calculated one from the Alexandria database"}, "ground_state": {"method": "r²SCAN", "program": "dft", "energy_above_hull_meV_per_atom": 26, "magnetic_order": "none"}, "notes_on_the_results": {"notes": ["The free electrons' plasma energy is 3.91 eV (4.5 across c and 2.1 along c). The plasmon is given for light polarised across c, where the crystal conducts best. That polarisation's ε₁ first rises through zero at 2.42 eV, but with an ε₂ of 6.5 that is too damped to count as a plasmon. The lowest zero that is sharp, or has little loss, is the plasmon at 13.41 eV.", "Up to 8 eV, the mean ε₂ of the transitions between bands has a local peak of 8.6 at 4.8 eV. For light polarised across c, the ε₂ of the transitions between bands is already over 1 at 0.3 eV, the lowest energy that is looked at, so no onset is given. A clear window, in which it stays under 1 just above the plasmon, is looked for only where the plasmon lies under 5 eV.", "At 633 nm, by axis, ε is −5.7 + 6.9i across c and −1.7 + 9.0i along c. Depending on the polarisation, it reflects 59% across c and 45% along c, a contrast of 14 points.", "Between 0.5 and 5 eV, a small sphere of it in water absorbs with its most prominent peak at 2.36 eV, where its cross-section for each volume is 33 μm² per μm³ and ε is −0.90 + 6.6i. By 5 eV that cross-section has risen further, to 52. The sphere's plasmon needs ε₁ near −3.5 and a small ε₂.", "From 6.77 eV to 7.04 eV, ε₁ is negative for one polarisation and positive for another, and that is the widest of several such stretches. But to count as hyperbolic it has to be larger in size than ε₂ in both, and no such range is 0.05 eV wide. Within that stretch it comes nearest at 6.92 eV, where ε is −0.85 + 5.4i across c and 0.34 + 5.1i along c."]}, "run_times": {"this_property": ["r²SCAN single point with independent-particle optics (10 atoms, 256 k-points, 128-point k-mesh for the optics, 173 bands, k·p interpolation between the k-points): 3.0 min on 4 vCPUs (AMD EPYC)."]}}